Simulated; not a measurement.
{"formula": "RbNiSbF6", "space_group": "P3", "property": "electric field gradients and quadrupole couplings", "method": {"name": "r²SCAN+U (U = 2.4 eV on Ni)", "program": "our DFT code", "known_error": "In our tests on 74 crystals, none a known magnet or with a U, 83 quadrupole couplings lay typically 10% from the measured ones, but small ones can be far off, and in four salts with nearly degenerate d orbitals Fe's Mössbauer splittings were mostly 1.6 to 3 times too large."}, "notes": ["The gradients are for atoms at rest. Vzz is the tensor's principal value of largest size. A coupling is the size of eQVzz/h, for the isotope's tabulated quadrupole moment Q (Stone, IAEA, INDC(NDS)-0833, 2021). A site's number counts its element's sites in the structure's order.", "Spin–orbit coupling is left out, which can move the gradients at and beside Sb. In our tests it moved some heavy elements' by next to nothing, and Bi's in Bi₂Se₃ by over half.", "The gradient at Ni is less sure than the known error says. In our repeats of gradients over 0.3 × 10²¹ V/m² that passed our other checks, our DFT code's and VASP's sizes differed by over a quarter at 17 of 48 sites of Ni and 12 of 44 of Ir, against 4% of all others.", "The gradients are those of the magnetic state, whose order, uneven filling of the orbitals or slight distortion can give a site a gradient or an asymmetry that the structure's symmetry forbids. Where it makes a site's atoms differ, the largest is given. An NQR line leaves out the hyperfine field of that order, which would split it.", "The remaining notes are on the crystal's structure and ground state.", "In our tests on five chlorides and bromides, the gap in r²SCAN with a U was up to 1.5 eV too narrow. We have tested no fluoride, whose gap may be several eV too narrow.", "r²SCAN+U can choose the wrong magnetic order, or give one to a crystal that really has none."], "caution": "Some of these results are doubtful; see the notes after them.", "values": {"sites": {"Rb": {"Vzz_1e21_V_per_m2": -3.39, "asymmetry": 0.0, "isotope": "87Rb", "quadrupole_coupling_size_MHz": 10.9, "highest_NQR_line_MHz": 5.47}, "Ni": {"Vzz_1e21_V_per_m2": 0.63, "asymmetry": 0.0, "isotope": "61Ni", "quadrupole_coupling_size_MHz": 2.47, "highest_NQR_line_MHz": 1.24}, "Sb": {"Vzz_1e21_V_per_m2": -17.9, "asymmetry": 0.0, "Vzz_axis": "along c", "isotope": "121Sb", "quadrupole_coupling_size_MHz": 235, "highest_NQR_line_MHz": 70.4}, "F1": {"Vzz_1e21_V_per_m2": -5.63, "asymmetry": 0.91}, "F2": {"Vzz_1e21_V_per_m2": 9.26, "asymmetry": 0.54}}}, "structure": {"cell": {"a": 5.658, "c": 5.545}, "sites": [["Rb", "1a", 0, 0, 0], ["Ni", "1b", "1/3", "2/3", 0.4376], ["Sb", "1c", "2/3", "1/3", 0.5046], ["F", "3d", 0.0677, 0.3429, 0.6157], ["F", "3d", 0.4429, 0.4147, 0.2546]], "relaxed_in": "r²SCAN+U (U = 2.4 eV on Ni)", "starting_structure": "a calculated one from the Alexandria database"}, "ground_state": {"method": "r²SCAN+U", "program": "our DFT code", "energy_above_hull_meV_per_atom": 88, "magnetic_order": "ferromagnetic", "kind_of_order_is_decided_in_this_method": false}, "notes_on_the_results": {"notes": ["By Löwdin's projections, Sb's p orbital along the axis of Vzz holds 0.56 electrons, and the two across it 0.44 each on average. These counts move charge from anions to cations, so they compare only between sites with like neighbours, and to about 0.03 electron. In our tests an imbalance of under 0.2 electron followed the gradient poorly.", "Where the asymmetry is near 1, Vzz's sign and axis say little.", "The remaining notes are on the crystal's structure and ground state.", "The magnetic order is undecided, since the lowest states are too close to rank with confidence.", "The gap depends on the order: in r²SCAN+U and on the same k-points, another state, with opposed spins and no net moment, has a gap that is 0.09 eV wider."]}, "run_times": {"this_property": ["Our DFT code, r²SCAN+U single point with electric field gradients (9 atoms, 384 k-points, spin-polarised): 36 s on 16 vCPUs (Intel Xeon).", "Our DFT code, r²SCAN+U single point (9 atoms, 384 k-points, spin-polarised): 17 s on 16 vCPUs (AMD EPYC).", "Together these used 14 vCPU-minutes."]}}